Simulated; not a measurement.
{"formula": "CsTl2TaO4", "space_group": "Imm2", "property": "spin–orbit splittings at the band edges", "method": {"name": "r²SCAN with spin–orbit coupling", "program": "dft", "known_error": "In our tests on 11 semiconductors with no atom heavier than tellurium, r²SCAN's split-off energies were typically 5% under the measured ones (in Carrier and Wei, arXiv:cond-mat/0403409), while its gaps are usually too narrow, and its spin splittings have had only one test against measurement (Sakano et al., arXiv:1205.3005)."}, "notes": ["The bands, and so the gap, were made self-consistent with spin–orbit coupling, with no atom moved.", "Coordinates of k are in the reciprocal axes of the conventional cell.", "The remaining notes are on the crystal's structure and ground state.", "In a wide-gap oxide of Ti, V, Nb, Ta, Mo or W, the gap in r²SCAN is typically 0 to 15% below the measured edge of absorption, by our tests."], "values": {"r²SCAN_gap_without_the_coupling_eV": 3.42, "r²SCAN_gap_with_the_coupling_eV": 3.33, "valence_top_at": "zone-boundary point k = (0, 1, 0)", "conduction_bottom_at": "zone-boundary point k = (0, 1, 0)", "valence_spin_splitting_meV": 4, "valence_spin_splitting_coefficient_α_eV_Å": 0.17, "conduction_spin_splitting_meV": 0, "conduction_spin_splitting_coefficient_α_eV_Å": 0.11}, "structure": {"cell": {"a": 6.281, "b": 8.751, "c": 6.941}, "sites": [["Cs", "2a", 0, 0, 0], ["Tl", "4d", 0, 0.2147, 0.5178], ["Ta", "2b", 0, 0.5, 0.9869], ["O", "4c", 0.2492, 0, 0.6317], ["O", "4d", 0, 0.3263, 0.8361]], "relaxed_in": "r²SCAN", "starting_structure": "a calculated one from the Open Quantum Materials Database"}, "ground_state": {"method": "r²SCAN", "program": "dft", "energy_above_hull_meV_per_atom": 48, "magnetic_order": "none"}, "notes_on_the_results": {"notes": ["Without the coupling, neither edge is a threefold level that lies clear of the other bands, so no split-off energy is given.", "Spins at the valence edge: the band's two branches lie 4.0 meV apart. The edge lies 0.028 Å⁻¹ from the zone-boundary point k = (0, 1, 0), where time reversal makes them meet, and under 1 meV higher than the band there. Near that point they part by 2αk, with a linear coefficient α of 0.17 eV Å along [0 1 0], 0.07 along [1 0 0], and next to nothing at right angles to both. The edge's offset is partly in a direction with less splitting, and parts the levels only as 0.012 Å⁻¹ would at the largest α. The spins circle round the point at right angles to k, in Rashba's pattern. Their component along any one axis makes up at most 84% of their squared length, with each direction of k weighted by its splitting squared. Rashba's pattern makes up 86% of the spins' squared length, with the same weights.", "Spins at the conduction edge: the band's two branches lie within 1 meV of each other. Near the zone-boundary point k = (0, 1, 0) they part by 2αk, with a linear coefficient α of 0.11 eV Å along [0 1 0] and next to nothing across it. The spins keep mostly to one axis, along [1 0 0]. Their component along it makes up 98% of their squared length, with each direction of k weighted by its splitting squared. Rashba's pattern makes up 63% of the spins' squared length, with the same weights."]}, "run_times": {"this_property": ["r²SCAN+SOC single point with band energies (8 atoms, 48 k-points, with a search for the band edges over many further k-points): 36 s on 16 vCPUs (Intel Xeon)."]}}